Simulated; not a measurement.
{"formula": "Ba4LuMn3O12", "space_group": "R-3m", "property": "electric field gradients and quadrupole couplings", "method": {"name": "r²SCAN+U (U = 1.7 eV on Mn)", "program": "dft", "known_error": "In our tests on 74 crystals, none a known magnet or with a U, 83 quadrupole couplings lay typically 10% from the measured ones, but small ones can be far off, and in four salts with nearly degenerate d orbitals Fe's Mössbauer splittings were mostly 1.6 to 3 times too large."}, "notes": ["The gradients are for atoms at rest. Vzz is the tensor's principal value of largest size. A coupling is the size of eQVzz/h, for the isotope's tabulated quadrupole moment Q (Stone, IAEA, INDC(NDS)-0833, 2021). A site's number counts its element's sites in the structure's order.", "Spin–orbit coupling is left out, which can move the gradients at and beside Lu. In our tests it moved some heavy elements' by next to nothing, and Bi's in Bi₂Se₃ by over half.", "The gradients are those of the magnetic state, whose order, uneven filling of the orbitals or slight distortion can give a site a gradient or an asymmetry that the structure's symmetry forbids. Where it makes a site's atoms differ, the largest is given. An NQR line leaves out the hyperfine field of that order, which would split it.", "The remaining notes are on the crystal's structure and ground state.", "r²SCAN+U can choose the wrong magnetic order, or give one to a crystal that really has none."], "caution": "Some of these results are doubtful; see the notes after them.", "values": {"sites": {"Ba1": {"Vzz_1e21_V_per_m2": 6.12, "asymmetry": 0.0, "isotope": "137Ba", "quadrupole_coupling_size_MHz": 34.9, "highest_NQR_line_MHz": 17.5}, "Ba2": {"Vzz_1e21_V_per_m2": 3.96, "asymmetry": 0.0, "isotope": "137Ba", "quadrupole_coupling_size_MHz": 22.6, "highest_NQR_line_MHz": 11.3}, "Lu": {"Vzz_1e21_V_per_m2": 3.13, "asymmetry": 0.0, "isotope": "175Lu", "quadrupole_coupling_size_MHz": 264, "highest_NQR_line_MHz": 56.5}, "Mn1": {"Vzz_1e21_V_per_m2": -1.59, "asymmetry": 0.0, "Vzz_axis": "along c", "isotope": "55Mn", "quadrupole_coupling_size_MHz": 12.7, "highest_NQR_line_MHz": 3.81}, "Mn2": {"Vzz_1e21_V_per_m2": 0.89, "asymmetry": 0.0, "Vzz_axis": "along c", "isotope": "55Mn", "quadrupole_coupling_size_MHz": 7.07, "highest_NQR_line_MHz": 2.12}, "O1": {"Vzz_1e21_V_per_m2": -6.59, "asymmetry": 0.15, "isotope": "17O", "quadrupole_coupling_size_MHz": 4.08, "highest_NQR_line_MHz": 1.22}, "O2": {"Vzz_1e21_V_per_m2": 5.99, "asymmetry": 0.21, "isotope": "17O", "quadrupole_coupling_size_MHz": 3.71, "highest_NQR_line_MHz": 1.1}}}, "structure": {"cell": {"a": 5.785, "c": 28.282}, "sites": [["Ba", "6c", 0, 0, 0.1297], ["Ba", "6c", 0, 0, 0.2845], ["Lu", "3a", 0, 0, 0], ["Mn", "3b", 0, 0, 0.5], ["Mn", "6c", 0, 0, 0.4107], ["O", "18h", 0.1463, 0.8537, 0.4575], ["O", "18h", 0.157, 0.843, 0.6229]], "relaxed_in": "r²SCAN+U (U = 1.7 eV on Mn)", "starting_structure": "a guess, made by putting other elements into another crystal's structure, and relaxing or resizing it with learned potentials"}, "ground_state": {"method": "r²SCAN+U", "program": "dft", "energy_above_hull_meV_per_atom": 1, "magnetic_order": "ferrimagnetic", "kind_of_order_is_decided_in_this_method": false}, "notes_on_the_results": {"notes": ["By Löwdin's projections, Mn1's d orbitals hold 5.04 electrons, and dxy + dx²−y² − (dxz + dyz)/2 − dz² is +0.01, with z along the axis of Vzz; Mn2's d orbitals hold 5.00 electrons, and dxy + dx²−y² − (dxz + dyz)/2 − dz² is +0.01, with z along the axis of Vzz. These counts move charge from anions to cations, so they compare only between sites with like neighbours, and to about 0.03 electron. A positive imbalance makes Vzz more positive, but uneven p orbitals, which aren't counted, often outweigh it.", "At Ba1, Ba2, Lu, O1 and O2, a coarser mesh of k-points may change the gradient by up to a quarter, or by 0.04 × 10²¹ V/m² where it is small.", "The remaining notes are on the crystal's structure and ground state.", "The magnetic order is undecided, since the lowest states are too close to rank with confidence.", "The electrons with a U may settle in several states, and this is the lowest that a search found in this cell.", "The ground state's Fermi level lies about 0.3 eV below a gap of about 2.4 eV, with 1 hole between them for every 20 atoms. A functional without exact exchange, or a high symmetry, can spread out a carrier that the real crystal traps.", "The crystal comes out as a metal with its U, which suits insulators: a U favours moments, and an order of charges or orbitals that would open a gap can be missed."]}, "run_times": {"this_property": ["r²SCAN+U single point with electric field gradients, 2 runs (20 atoms, spin-polarised): 48 s (392 k-points) and 2.1 min (864 k-points) on 16 vCPUs (Intel Xeon).", "r²SCAN+U single point (20 atoms, 392 k-points, spin-polarised): 47 s on 16 vCPUs (Intel Xeon).", "Together these used 59 vCPU-minutes."]}}